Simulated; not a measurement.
{"formula": "Sr2Pd6Sb3", "space_group": "P-62m", "property": "orbital make-up of the electronic states", "method": {"name": "r²SCAN, with Löwdin's projections of the states", "program": "our DFT code", "known_error": "In our tests on 61 crystals, our DFT code and VASP agreed within 0.05 eV on a centre and 1 point on a share nine times in ten, but another choice of orbitals often changes a share by 10 to 60% of itself, and typically moves a centre by 0.1 eV, or by 0.3 for an early metal's d and 0.7 for a metal's p."}, "notes": ["Our DFT code projects the states on free atoms' orbitals, made orthogonal by Löwdin's method, and our own script averages over energy, so counts and shares are approximate.", "A shell's centre is the mean energy of the middle 80% of its filled states, over all its element's atoms, and its marks are the means around their 10% and 90% points. Its count includes its share of the bonds, so a formally empty shell has one too.", "Energies are from the Fermi level, and states are counted down to −12 eV, or −17 for Sb 5s and Sb 5p. A shell may have gaps between its marks, so its centre is a mean and needn't be a level. Weight in a distant band can pull a mark far out, and the centre too.", "Densities of states are of both spins, and are converged to about 5%, except beside narrow peaks and in dips. Those at the Fermi level are averaged over about 0.1 eV, so beside a steep edge they take in its tail.", "The rest of the states lies in shells that aren't named, such as most elements' outer s, or in no orbital, as between the atoms. Most metals' empty p shells aren't projected on, so their neighbours' counts and shares take in part of that weight.", "The empty d shell of Sr is projected on for the shares, and not for the counts.", "The d shell of Sr is wide enough to take in part of the neighbours' states, so its weight at the Fermi level can be too high.", "These states are calculated without spin–orbit coupling, which would split Sb 5p."], "values": {"filled_shells": {"Pd 4d": {"electrons_per_atom": 9.4, "centre_eV": -2.81, "lower_mark_eV": -4.4, "upper_mark_eV": -1.3}, "Sb 5s": {"electrons_per_atom": 1.6, "centre_eV": -9.97, "lower_mark_eV": -10.6, "upper_mark_eV": -4.7}, "Sb 5p": {"electrons_per_atom": 3.7, "centre_eV": -3.39, "lower_mark_eV": -5.1, "upper_mark_eV": -0.6}}, "states_at_the_fermi_level_per_eV_per_atom": 0.23, "mean_states_per_eV_per_atom_in_ranges_from_the_fermi_level": {"−1.5 to 0 eV": 0.72, "−0.3 to 0 eV": 0.27, "0 to 0.3 eV": 0.33, "0 to 1.5 eV": 0.39}, "shares_at_the_fermi_level_percent": {"Pd 4d": 40, "Sb 5p": 29, "Sr 4d": 13, "Sb 5s": 3, "the rest": 15}, "states_at_the_fermi_level_per_eV_per_atom_of_its_element": {"Sr 4d": 0.17, "Pd 4d": 0.16, "Sb 5s": 0.025, "Sb 5p": 0.24}}, "structure": {"cell": {"a": 7.803, "c": 4.598}, "sites": [["Sr", "2c", "1/3", "2/3", 0], ["Pd", "3f", 0.2018, 0, 0], ["Pd", "3g", 0.7064, 0, 0.5], ["Sb", "3g", 0.3667, 0, 0.5]], "relaxed_in": "r²SCAN", "starting_structure": "a calculated one from the Alexandria database"}, "ground_state": {"method": "r²SCAN", "program": "our DFT code", "energy_above_hull_meV_per_atom": 58, "magnetic_order": "none"}, "notes_on_the_results": {"notes": ["Within 1.5 eV of the Fermi level the density of states, per eV and atom and averaged over about 0.1 eV, is highest (1.54) at −1.35 eV. Within 1.5 eV of the Fermi level it is lowest (0.17) at the upper end of that range."]}, "run_times": {"this_property": ["Our DFT code, r²SCAN single point with density of states, 2 runs (11 atoms, 288 k-points, 1,400-point k-mesh for the density of states): 29 to 68 s each on 16 vCPUs.", "Of these, the runs added for the analysis of the shells (methods run: r²SCAN) used 18 vCPU-minutes.", "Of these, the runs added for the analysis of the Fermi level (methods run: r²SCAN) used 7.7 vCPU-minutes.", "A calculation may also rest on runs that weren't added for it."]}}